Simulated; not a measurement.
{"formula": "BP", "space_group": "F-43m", "property": "a U for most anions' p and metals' d shells, and the gap", "method": {"name": "ACBN0, starting from the crystal as relaxed in r²SCAN", "program": "Octopus 16.4; Quantum ESPRESSO 7.5", "run_in": "PBEsol+U by ACBN0", "as_run": ["Octopus calculated a U, less its J, for each shell below, from its own orbitals and occupations by ACBN0, self-consistently in PBEsol, without spin or spin–orbit coupling and with no atom moved."], "by_quantity": ["band gap: PBEsol with ACBN0's U's"], "in_general": "ACBN0 gives most anions' p shells and most metals' filled or filling d shells a U, from their Hartree–Fock energy, self-consistently in PBEsol without spin–orbit coupling. Its orbitals aren't orthogonalised, which can change gaps by 1 eV. A magnet starts from its ground state's order, and its orbitals' states aren't searched. On 67 crystals, four magnetic, our tests missed measured gaps by 0.5 eV on average, and by up to 2.4. Octopus calculates the U's and the bands, and Quantum ESPRESSO checks the gap with the same U's. Our own scripts read the gaps from them."}, "notes": ["Octopus calculated a U, less its J, for each shell below, from its own orbitals and occupations by ACBN0, self-consistently in PBEsol, without spin or spin–orbit coupling and with no atom moved.", "Hubbard U: P 3p 3.70 eV. No other shell gets one. A state counts towards a U by its share on that shell, so the U is smaller, often by half, where the shell's band mixes with another.", "The band edges were sought on the k-mesh, and at the ground state's own edges and nearest valleys."], "values": {"band_gap_by_ACBN0_in_eV": 1.37, "mean_U_of_the_most_electronegative_anion's_p_shell_by_ACBN0_in_eV": 3.7}, "structure": {"cell": {"a": 4.537}, "sites": [["B", "4a", 0, 0, 0], ["P", "4c", 0.25, 0.25, 0.25]], "relaxed_in": "r²SCAN", "starting_structure": "a measured one from the Crystallography Open Database"}, "notes_on_the_results": {"notes": ["Band gap: those U's give 1.37 eV (Quantum ESPRESSO, which checks it, gives 1.36 eV). It is indirect, and the least direct one is 3.48 eV. In plain PBEsol, on the same structure, the gap is 1.13 eV."]}, "run_times": {"this_calculation": ["Octopus, PBEsol ACBN0 self-consistent DFT+U ground state with a second run without U (2 atoms, 6×6×6 k-mesh, 20×20×20 real-space grid): 81 s on 16 vCPUs (AMD EPYC)."]}}